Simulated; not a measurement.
{"formula": "C16H16O5S", "space_group": "P-1", "property": "point defect", "of": {"defect": "F on O's site", "site": ["O", "2i", 0.0983, 0.2287, 0.453]}, "method": {"name": "r²SCAN+rVV10 supercell at one k-point, searched from several starting structures in PBEsol, corrected for its size, and set against HSE06's band edges", "program": "VASP 6.6.1, with our DFT code for the band edges and the permittivity, and pydefect 0.10.1 for the correction"}, "notes": ["Charges from +1 to −1 were calculated, in a supercell of 76 atoms whose images lie 8.4 Å apart. There, at one mean-value k-point, away from Γ, VASP relaxed twelve defect structures with PBEsol, and then, with r²SCAN+rVV10, the best at each charge that the defect held. A relaxation stops, often at its first step in the second functional, once it is predicted to gain under 4 meV more in the first or 8 meV in the second, and that gain is counted. One that runs out of steps may have up to 50 meV left. The size correction (after Kumagai and Oba) uses a static permittivity of 3.1 to 3.7 by axis. Of three sites it is on the one that is lowest at a charge of +1, by 0.47 and 1.85 eV in PBEsol. Its other charges were started only there, and on another site its levels may differ. Of the five sites that O has, only three were calculated.", "The remaining notes are on the crystal's structure and ground state.", "In a crystal of molecules, the gap in r²SCAN+rVV10 was typically 35 to 45% narrower than by G₀W₀ in our tests."], "caution": "Some of these results are doubtful; see the notes after them.", "values": {"host_band_gap_eV": 3.81, "stable_charges": [1, 0], "further_charges_may_be_stable": true, "transition_levels": [{"charges": "+1/0", "above_valence_band_eV": 1.11, "below_conduction_band_eV": 2.7}], "formation_energy_with_fermi_level_at_valence_band_top_eV": {"+1": -0.05, "0": 1.05, "-1": 5.58}, "formation_energy_with_fermi_level_in_mid_gap_eV": 1.05, "growth_for_these_energies": {"chemical_potentials_from_elements_at_0_K_eV": {"F": -3.29, "O": -2.56}, "in_equilibrium_with": ["the phases into which the crystal would decompose, in its place", "elemental C", "solid CH₄ from the Materials Project", "solid H₂O from the Materials Project", "solid (H₃O)F from the Materials Project"]}, "unpaired_electrons": {"+1": 0, "0": 1}, "capture_of_a_carrier": {"charge_before": 1, "captures": "electron", "zero_phonon_line_eV": 2.7, "relaxation_energy_eV": 0.33, "mean_phonon_energy_meV": 119, "huang_rhys_factor": null, "classical_barrier_to_nonradiative_capture_eV": 4.24, "emission_peak_if_radiative_eV": 2.37, "emission_width_at_300_K_eV": 0.47}}, "structure": {"cell": {"a": 8.413, "b": 9.443, "c": 9.797, "alpha": 75.25, "beta": 84.42, "gamma": 70.13}, "sites": [["C", "2i", 0.0126, 0.0578, 0.2875], ["C", "2i", 0.0385, 0.0155, 0.797], ["C", "2i", 0.0293, 0.5796, 0.1916], ["C", "2i", 0.046, 0.7752, 0.5426], ["C", "2i", 0.1036, 0.8525, 0.6301], ["C", "2i", 0.1597, 0.503, 0.0946], ["C", "2i", 0.2089, 1.0005, 0.7985], ["C", "2i", 0.2156, 0.3415, 0.1167], ["C", "2i", 0.2288, 0.5889, 0.9824], ["C", "2i", 0.2756, 0.8398, 0.6318], ["C", "2i", 0.3275, 0.9141, 0.7166], ["C", "2i", 0.3356, 0.2666, 0.0288], ["C", "2i", 0.3502, 0.5158, 0.8937], ["C", "2i", 0.364, 0.3372, 0.5735], ["C", "2i", 0.4017, 0.3555, 0.917], ["C", "2i", 0.4426, 0.2631, 0.4539], ["H", "2i", -0.0347, 0.701, 0.1424], ["H", "2i", 0.0538, 0.9164, 0.1398], ["H", "2i", 0.0648, 0.4791, 0.7786], ["H", "2i", 0.0878, 0.5752, 0.2883], ["H", "2i", 0.1451, 0.0449, 0.2928], ["H", "2i", 0.1412, 0.7183, 0.4706], ["H", "2i", 0.1639, 0.2746, 0.2051], ["H", "2i", 0.1883, 0.7142, 0.9641], ["H", "2i", 0.2519, 0.0557, 0.865], ["H", "2i", 0.2286, 0.3563, 0.5776], ["H", "2i", 0.3772, 0.1414, 0.0466], ["H", "2i", 0.4068, 0.5815, 0.8085], ["H", "2i", 0.3802, 0.3348, 0.3548], ["H", "2i", 0.3899, 0.4449, 0.5645], ["H", "2i", 0.4283, 0.1488, 0.474], ["H", "2i", 0.459, 0.9038, 0.721], ["O", "2i", 0.0983, 0.2287, 0.453], ["O", "2i", 0.3536, 0.888, 0.1215], ["O", "2i", 0.3711, 0.632, 0.2823], ["O", "2i", 0.3827, 0.7495, 0.5522], ["O", "2i", 0.4342, 0.2263, 0.7038], ["S", "2i", 0.4522, 0.7371, 0.1983]], "relaxed_in": "r²SCAN+rVV10", "starting_structure": "a measured one from the Crystallography Open Database"}, "ground_state": {"method": "r²SCAN+rVV10", "program": "our DFT code", "energy_above_hull_meV_per_atom": 226, "magnetic_order": "none"}, "notes_on_the_results": {"notes": ["Aligned by the mean electrostatic potential, HSE06's valence-band top lies 0.40 eV below r²SCAN+rVV10's, and its conduction-band bottom 0.44 eV above r²SCAN+rVV10's, whose gap is 2.96 eV with the supercell's settings. Unless it is said below, a deep level stays put while those edges move, so its depth changes by that edge's shift.", "At a charge of +1, it has 1 C at 1.32 Å, where O had 1 C at 1.22 Å, and lies 0.3 Å off the site. At a charge of 0, with one unpaired electron and 32% of the atoms' spin on one C, it has 1 C at 1.37 Å, where O had 1 C at 1.22 Å, and lies 0.3 Å off the site.", "By these energies the crystal can't form from H₂ and O₂ at 1000 K and 1 bar (−0.71 eV for H and −1.10 eV for O), so, of the growths that its competing phases allow, the one that needs the least of those gases is taken, whether or not it is the best. These energies put the crystal 226 meV per atom above its competing phases of other formulas, so it is taken as level with them, which narrows the chemical potentials' range or fixes them.", "At a charge of +1 the defect can capture an electron from the conduction-band bottom, which frees 2.70 eV. The atoms then move, by 2.7 amu^½ Å in mass-weighted distance, and give 0.33 eV to phonons, so the emission peaks at 2.37 eV. Of that relaxation, 0.13 eV is the correction for the cell's size, mostly for the ions' polarisation beyond it. The motion and its forces are only those within the cell. By the forces that set off that motion, the phonons' mean energy is 119 meV, and so the Huang–Rhys factor is 2.8. That makes the band 0.47 eV wide at half its height in the cold, and 0.47 eV at 300 K. The two states' parabolas cross 4.2 eV up, which is the classical barrier to capture without light. Any error in HSE06's gap passes into these energies. Stiff modes rule the phonons' mean energy, and far softer ones the atoms' motion, so that Huang–Rhys factor can't be trusted. In our tests in GaN, this method's emission peaks were 0.15 to 0.9 eV too low.", "At a charge of −1 the extra electrons spread widely from each of the search's usual starting structures that settled in PBEsol, whose conduction band lies too low. A DX centre isn't ruled out.", "With the Fermi level less than 0.05 eV above the valence-band top its energy is below zero, so it would form until it had pushed the Fermi level back. No growth is in equilibrium with so unstable a crystal. Its own atoms' chemical potentials are on average 0.23 eV higher than those that are used, and one element's may be many times that, which would shift the formation energies, but not the levels.", "At a charge of −1, where it isn't stable, the last carriers may be the band's own, which only so small a cell holds near the defect. Only the nearest neighbours are listed, so longer bonds may be left out. HSE06 often makes so wide a gap too narrow, by a few tenths of an eV or, in the widest, by over 2 eV, so levels may lie further from one edge or both than is given, and one just inside the true gap may be missed. The edges' error also passes into the formation energies of charged states, and of those with a shallow or localised carrier."], "on_the_method": {"known_error": "Twenty donors' levels were 0.15 eV from measured ones on average, but the seven deeper than 0.1 eV were 0.4 off and the worst 1.4; formation energies were 0.5 eV off for Schottky and Frenkel pairs, nearly all in halides, and a like calculation of neutral oxygen vacancies was 0.8 eV off."}}, "run_times": {"this_property": ["Our DFT code, r²SCAN single point, 2 runs (76 atoms): 13 s (18 k-points) and 48 s (64 k-points) on 16 vCPUs (Intel Xeon).", "Our DFT code, r²SCAN single point with band energies, 3 runs (76 atoms): from 34 s (18 k-points, bands at 52 k-points) to 53 s (18 k-points, bands at 68 k-points) on 16 vCPUs (Intel Xeon), summing to 2.0 min.", "Our DFT code, HSE06 single point with band energies (76 atoms, 12 k-points, bands at 2 k-points): 2.9 min on 32 vCPUs (Intel Xeon).", "Our DFT code, r²SCAN DFPT Γ-point phonons, permittivity and Born charges with their ground state (76 atoms, 24 k-points, further k-points of its own for the field's response): 7.8 min on 16 vCPUs (Intel Xeon).", "pydefect, finite-size charge corrections, 12 runs: 2 to 3 s each on 4 vCPUs (AMD EPYC), summing to 28 s.", "Its runs, timed or not, include those on the perfect crystal, and any on an element, but not those behind its hull of competing phases."]}}